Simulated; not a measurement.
{"formula": "Cs2AgSbCl6", "space_group": "Fm-3m", "property": "relaxed structure and ground state", "method": {"name": "vdW-DF3-opt2", "program": "VASP 6.6.1", "in_general": "The crystal is relaxed with density functional theory in VASP, a plane-wave PAW code, using vdW-DF3-opt2, a nonlocal van der Waals functional, with spin. DFT starts from a learned potential's guess (PET-MAD or PET-OMat) where that lies near the starting structure, and from the starting structure too where the guess goes far. A few collinear magnetic orders are tried wherever a moment survives, and the relaxation keeps the starting symmetry unless such an order lowers it. All this is at 0 K, for perfectly ordered crystals, without zero-point energy, spin–orbit coupling or a Hubbard U. VASP gives the energies, forces and stresses, and our own optimiser moves the atoms and the cell, with the stress corrected for the finite cutoff."}, "values": {"volume_Å3_per_atom": 29.98, "density_g_per_cm3": 3.92, "formation_energy_eV_per_atom": -1.482, "band_gap_eV": 1.23, "least_direct_gap_eV": 2.31, "magnetic_order": "none"}, "structure": {"cell": {"a": 10.624}, "sites": [["Cs", "8c", 0.25, 0.25, 0.25], ["Ag", "4a", 0, 0, 0], ["Sb", "4b", 0.5, 0.5, 0.5], ["Cl", "24e", 0.2505, 0, 0]], "relaxed_in": "vdW-DF3-opt2", "starting_structure": "a measured one from the Crystallography Open Database", "before_relaxation": {"space_group": "Fm-3m", "cell": {"a": 10.664}, "sites": [["Cs", "8c", 0.25, 0.25, 0.25], ["Ag", "4a", 0, 0, 0], ["Sb", "4b", 0.5, 0.5, 0.5], ["Cl", "24e", 0.2537, 0, 0]]}}, "measured": ["Measured at 213 K: a = 10.664 Å (Tran et al., Materials Horizons, 2017; COD 1546185). The relaxed volume is 1.1% smaller. In the measured cell, the relaxed fractional coordinates put every atom within 0.04 Å of its measured place."], "notes_on_the_results": {"notes": ["Relaxed Cs₂AgSbCl₆: space group Fm-3m, 10 atoms in the primitive cell, 29.98 Å³ per atom, 3.92 g/cm³", "Neighbours: Cs has 12 Cl at 3.76 Å [CsCl₁₂ cuboctahedron]. Ag has 6 Cl at 2.66 Å [AgCl₆ octahedron]. Sb has 6 Cl at 2.65 Å [SbCl₆ octahedron]. Cl has 1 Sb at 2.65 Å, 1 Ag at 2.66 Å (Sb–Cl–Ag 180°) and 4 Cs at 3.76 Å.", "Formation energy: −1.482 eV per atom, from bcc Cs (space group Im-3m), fcc Ag (space group Fm-3m), rhombohedral Sb (space group R-3m) and Cl₂ molecules.", "Magnetism: no moments survive from a start with parallel spins.", "Band gap (vdW-DF3-opt2): 1.23 eV, indirect, from X to L. The least direct gap is 2.31 eV, at a point near k = (0.78, 0.44, 0.22). Here k is in the reciprocal axes of the conventional cell."]}, "run_times": {"this_calculation": ["VASP, vdW-DF3-opt2 single point, 2 runs (10 atoms): 37 s (16 k-points, spin-polarised, light settings) and 48 s (4×4×4 k-mesh) on 16 vCPUs.", "The learned potential PET-OMat, finite-difference Hessian to precondition DFT's relaxation (10 atoms): 8 s on 4 vCPUs (Intel Xeon).", "VASP, vdW-DF3-opt2 relaxation (10 atoms, 16 k-points, 3 steps): 2.1 min on 16 vCPUs (Intel Xeon).", "VASP, vdW-DF3-opt2 single point with band energies (10 atoms, 3×3×3 k-mesh, bands at 34 k-points): 1.9 min on 16 vCPUs (AMD EPYC).", "Together these used 87 vCPU-minutes."]}}